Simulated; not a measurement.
{"formula": "CoNb3(PO4)6", "space_group": "P1", "property": "refractive index and optical absorption", "method": {"name": "r²SCAN+U by independent particles, moved to HSE06's gap, without excitons, local fields, phonons or spin–orbit coupling", "program": "dft", "known_error": "We have no test on magnets, and in our tests on 54 other crystals with direct gaps over 1.2 eV, it missed the refractive index measured below the gap by 3% on average."}, "notes": ["In a magnet one shift for all transitions is crude, and those within an ion's own shell, which colour many such crystals, are missing.", "The onsets share the error of HSE06's gap. In our tests on 44 magnetic insulators of 3d metals, HSE06 missed the measured gap, mostly an edge of absorption, by 0.7 eV on average, and was usually too wide.", "The remaining notes are on the crystal's structure and ground state.", "In our tests on oxides, the gap in r²SCAN with a U missed measured ones by 0.5 eV on average, and was about as often too wide as too narrow.", "r²SCAN+U can choose the wrong magnetic order, or give one to a crystal that really has none.", "With a U, an order of the d orbitals can distort a crystal far more than it really does."], "caution": "The crystal's structure or ground state is in some doubt; see the notes after the results.", "structure": {"cell": {"a": 8.62, "b": 8.632, "c": 8.903, "alpha": 90.33, "beta": 118.66, "gamma": 119.93}, "sites": [["Co", "1a", 0, 0, 0], ["Nb", "1a", 0.4298, 0.7163, 0.1456], ["Nb", "1a", 0.4351, 0.2202, 0.6516], ["Nb", "1a", 0.997, 0.4997, 0.4963], ["P", "1a", 0.2044, 0.8268, 0.3141], ["P", "1a", 0.2121, 0.8936, 0.8268], ["P", "1a", 0.4897, 0.3826, 0.315], ["P", "1a", 0.5047, 0.6178, 0.8232], ["P", "1a", 0.9333, 0.3204, 0.8233], ["P", "1a", 0.9349, 0.1098, 0.3149], ["O", "1a", 0.0443, 0.8379, 0.1519], ["O", "1a", 0.056, 0.9021, 0.8519], ["O", "1a", 0.0824, 0.6455, 0.3529], ["O", "1a", 0.0871, 0.7288, 0.6565], ["O", "1a", 0.1221, 0.505, 0.9841], ["O", "1a", 0.1327, 0.145, 0.4898], ["O", "1a", 0.291, 0.5653, 0.6533], ["O", "1a", 0.3141, 0.2084, 0.1553], ["O", "1a", 0.3459, 0.994, 0.4876], ["O", "1a", 0.3525, 0.0752, 0.7979], ["O", "1a", 0.3621, 0.8114, 0.2877], ["O", "1a", 0.3684, 0.8689, 0.9885], ["O", "1a", 0.4772, 0.5546, 0.287], ["O", "1a", 0.4844, 0.6237, 0.9858], ["O", "1a", 0.4994, 0.3605, 0.4902], ["O", "1a", 0.5178, 0.4477, 0.7981], ["O", "1a", 0.6883, 0.7976, 0.8437], ["O", "1a", 0.7088, 0.4416, 0.3507], ["O", "1a", 0.7253, 0.2842, 0.798], ["O", "1a", 0.735, 0.9271, 0.2876], ["O", "1a", 0.9121, 0.2715, 0.3461], ["O", "1a", 0.9237, 0.3603, 0.6515], ["O", "1a", 0.9473, 0.1567, 0.8458], ["O", "1a", 0.9495, 0.1034, 0.154]], "relaxed_in": "r²SCAN+U (U = 2.3 eV on Co)", "starting_structure": "a calculated one from the Materials Project"}, "values": {"refractive_index_at_long_wavelengths": 1.8, "electronic_permittivity": 3.24, "refractive_index_at_589_nm": 1.85, "refractive_index_at_589_nm_by_polarisation": {"at 55° from c": 1.83, "at 40° from b": 1.84, "at 26° from a": 1.88}, "birefringence_at_long_wavelengths": 0.034, "birefringence_at_589_nm": 0.044, "abbe_number": 19, "onset_of_direct_absorption_at_1_per_μm_eV": 3.35, "onset_above_band_gap_eV": 0.03, "onset_of_direct_absorption_at_10_per_μm_eV": 3.91, "direct_absorption_at_589_nm_per_μm": 0, "efficiency_of_an_ideal_solar_cell_0.5_μm_thick_by_direct_absorption_percent": 2.0}, "ground_state": {"method": "r²SCAN+U", "program": "dft", "energy_above_hull_meV_per_atom": 0, "magnetic_order": "ferromagnetic", "kind_of_order_is_decided_in_this_method": false}, "notes_on_the_results": {"notes": ["Every transition is moved up by 1.38 eV, which makes the least direct gap 3.31 eV, as in HSE06. That is also its band gap.", "The transition across r²SCAN+U's least direct gap, at Γ, is weak: its Kane energy 2|p|²/m is 0.04 eV, as a mean over polarisations. That is summed over the 3 transitions within about 0.03 eV of the lowest. The first transition at that point whose mean Kane energy is 1 eV or more lies 2.18 eV higher.", "The polarisations' onsets lie close together: their spread, from where one reaches 1 per μm to where all do, is 0.04 eV.", "Up to 10 eV, the mean ε₂, smoothed by 0.1 eV, has peaks of 0.86 at 3.9 eV and 4.3 at 5.8 eV.", "The remaining notes are on the crystal's structure and ground state.", "The crystal's structure is within 0.1 Å of space group R3.", "The crystal's relaxation began in space group R3 with 34 atoms in the primitive cell, and didn't keep that symmetry.", "The magnetic order is undecided, since the lowest states are too close to rank with confidence. The spins lie 8.6 Å or more apart and hardly couple, so they would be paramagnetic at all but the lowest temperatures."]}, "run_times": {"this_property": ["HSE06 single point with band energies (34 atoms, 3×3×3 k-mesh, bands at 7 k-points, spin-polarised): 5.4 min on 32 vCPUs (Intel Xeon).", "r²SCAN+U single point with independent-particle optics (34 atoms, 108 k-points, 239 bands, k·p interpolation between the k-points, spin-polarised): 11 min on 16 vCPUs (Intel Xeon).", "r²SCAN+U single point with independent-particle optics (34 atoms, 108 k-points, 1 k-point for the optics, 69 empty bands, spin-polarised): 11 min on 16 vCPUs (Intel Xeon).", "Together these used 8.6 vCPU-hours."]}}